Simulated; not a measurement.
{"formula": "ScSb3S6", "space_group": "P2_1/m", "property": "Seebeck coefficient against doping and temperature", "of": {"carriers": "electrons"}, "method": {"name": "Boltzmann equation at a constant relaxation time, on HSE06's bands with spin–orbit coupling, as our own script fitted them to its levels and r²SCAN's", "program": "The DFT code and BoltzTraP2 26.3.1", "known_error": "In our tests on 16 doped crystals with gaps under 1 eV in r²SCAN, it missed 66 measured coefficients by 20 μV/K in the median, and nine in ten by under 70. Our checks add no k-points between the lines that a note describes, so a value can occasionally be off by several times what they show, above all where many bands cross near an edge, as in a supercell."}, "notes": ["Each mass is that of one parabolic band with as many electrons and the same conductivity or Seebeck coefficient.", "The values without an axis are for grains of all orientations side by side. In so low a symmetry the axes are the conductivity's principal ones, which are found anew at each doping and temperature.", "While one sign of carrier conducts, the coefficient depends on how the relaxation time changes with energy, and not on its length. The second set of values has scattering in proportion to the density of states, which in doped crystals missed measurements by more, nearly always falling short, and sometimes had the wrong sign.", "The highest power factor is sought among the dopings of 10¹⁷ to 10²¹ per cm³ that give the coefficient the carriers' own sign, and leave the Fermi level within 0.5 eV of the gap.", "Doping only moves the Fermi level in the static crystal's bands, which is crude at 10²¹ per cm³. Phonon drag and polarons are left out, and whether the crystal can be so doped or so heated isn't calculated.", "The remaining notes are on the crystal's structure and ground state.", "Without spin–orbit coupling, a narrow gap in r²SCAN+rVV10 of a compound of Sb, Te, Hg or Tl can be too wide as well as too narrow."], "values": {"net_doping_per_cm3": [1e+18, 1e+19, 1e+20, 1e+21], "seebeck_coefficient_microvolt_per_K": {"300 K": [-495, -298, -112, -20], "600 K": [-564, -366, -173, -43], "900 K": [-608, -411, -216, -69]}, "seebeck_coefficient_with_scattering_by_density_of_states_microvolt_per_K": {"300 K": [-467, -272, -95, 33], "600 K": [-537, -339, -146, 24], "900 K": [-573, -375, -178, 2]}, "seebeck_coefficient_by_axis_microvolt_per_K": {"best conducting": {"300 K": [-499, -302, -116, -14], "600 K": [-570, -372, -179, -30], "900 K": [-611, -414, -218, -48]}, "second": {"300 K": [-492, -294, -107, -27], "600 K": [-558, -360, -167, -59], "900 K": [-606, -410, -217, -94]}, "third": {"300 K": [-490, -293, -104, -48], "600 K": [-551, -352, -156, -75], "900 K": [-594, -398, -204, -102]}}, "conductivity_over_relaxation_time_1e18_per_ohm_m_s": {"300 K": [0.043, 0.42, 3.9, 21], "600 K": [0.037, 0.37, 3.5, 20], "900 K": [0.032, 0.32, 3.0, 18]}, "conductivity_over_relaxation_time_by_axis_1e18_per_ohm_m_s": {"best conducting": {"300 K": [0.067, 0.67, 6.3, 39], "600 K": [0.061, 0.61, 5.8, 35], "900 K": [0.054, 0.53, 5.1, 31]}, "second": {"300 K": [0.049, 0.49, 4.4, 22], "600 K": [0.041, 0.41, 3.8, 21], "900 K": [0.035, 0.35, 3.2, 21]}, "third": {"300 K": [0.012, 0.11, 1.0, 3.3], "600 K": [0.0094, 0.093, 0.84, 3.8], "900 K": [0.0076, 0.075, 0.69, 3.9]}}, "undoped_seebeck_coefficient_microvolt_per_K": {"600 K": -294, "900 K": -188}, "undoped_seebeck_coefficient_with_scattering_by_density_of_states_microvolt_per_K": {"600 K": -534, "900 K": -324}, "undoped_seebeck_coefficient_by_axis_microvolt_per_K": {"best conducting": {"600 K": -733, "900 K": 32}, "second": {"600 K": -56, "900 K": -569}, "third": {"600 K": 338, "900 K": 280}}, "undoped_conductivity_over_relaxation_time_1e18_per_ohm_m_s": {"600 K": 1e-05, "900 K": 0.0014}, "undoped_conductivity_over_relaxation_time_by_axis_1e18_per_ohm_m_s": {"best conducting": {"600 K": 1.4e-05, "900 K": 0.0018}, "second": {"600 K": 1.4e-05, "900 K": 0.0017}, "third": {"600 K": 4.4e-06, "900 K": 0.00055}}, "undoped_carriers_of_each_sign_per_cm3": {"600 K": 170000000000000.0, "900 K": 2.6e+16}, "fermi_level_above_the_conduction_band_bottom_eV": {"300 K": [-0.09, -0.03, 0.06, 0.34], "600 K": [-0.23, -0.11, 0.03, 0.32], "900 K": [-0.39, -0.21, -0.01, 0.29]}, "conductivity_mass_in_electron_masses": {"300 K": [0.66, 0.66, 0.72, 1.3], "600 K": [0.76, 0.76, 0.81, 1.4], "900 K": [0.88, 0.88, 0.93, 1.5]}, "seebeck_mass_in_electron_masses": {"300 K": [1.0, 1.0, 0.89, 0.67], "600 K": [0.87, 0.86, 0.81, 0.72], "900 K": [0.82, 0.81, 0.79, 0.79]}, "highest_power_factor_over_relaxation_time_1e10_W_per_m_K2_s": {"300 K": 5.6, "600 K": 10, "900 K": 15}, "doping_at_that_power_factor_per_cm3": {"300 K": 5e+19, "600 K": 1e+20, "900 K": 2e+20}, "seebeck_coefficient_at_that_power_factor_microvolt_per_K": {"300 K": -168, "600 K": -173, "900 K": -174}, "gap_of_these_bands_eV": 1.38}, "structure": {"cell": {"a": 10.998, "b": 3.721, "c": 11.532, "beta": 97.74}, "sites": [["Sc", "2e", 0.1814, 0.25, 0.0227], ["Sb", "2e", 0.3367, 0.25, 0.4043], ["Sb", "2e", 0.5734, 0.25, 0.1648], ["Sb", "2e", 0.9869, 0.25, 0.7122], ["S", "2e", 0.1138, 0.25, 0.4342], ["S", "2e", 0.2728, 0.25, 0.7954], ["S", "2e", 0.6306, 0.25, 0.4496], ["S", "2e", 0.6298, 0.25, 0.9667], ["S", "2e", 0.7981, 0.25, 0.8036], ["S", "2e", 0.9544, 0.25, 0.1003]], "relaxed_in": "r²SCAN+rVV10", "starting_structure": "a calculated one from the Alexandria database"}, "ground_state": {"method": "r²SCAN+rVV10", "program": "dft", "energy_above_hull_meV_per_atom": 50, "magnetic_order": "none"}, "notes_on_the_results": {"notes": ["The bands are r²SCAN's, corrected by a fit to HSE06's own levels at 36 k-points. Near the edges the fit misses a point that is left out of it by about 3 meV, on average.", "The bands have a gap of 1.38 eV, against a gap of 0.97 eV in r²SCAN with spin–orbit coupling.", "Within 0.3 eV of their bottom, the conduction bands have minima at a point near k = (0.22, 0, 0.11) (2 valleys). Here k is in the reciprocal axes of the conventional cell. Valleys with a barrier of under 15 meV between them count as one. Where two bands cross, the interpolation can make the crossing look like a valley.", "The sums count the calculated bands' states within 1.2 eV of the band edges, with BoltzTraP2's limit on the Fermi function's argument (fd._FD_XMAX) set to 60. For the second set, our script finds the mean squared velocity at each energy in bins of 0.005 meV, on up to eight randomly shifted k-meshes.", "BoltzTraP2 interpolated the bands from 545 k-points that symmetry leaves distinct, and misses further points near the edges by about 1 meV. The crystal's lattice planes lie up to 11.4 Å apart, so each k-point near a band edge was put on a line of 12 across the zone, at right angles to those planes. As a check, the sums were repeated with lines of half as many, and with a Fourier series that is smoother from one line to the next, each time with other random shifts. That changes the given tables of Seebeck coefficients and conductivities by 3% or less, with a coefficient's size taken as at least 86 μV/K and at most 500.", "The undoped values hang on the gap, and the coefficient above all on the assumption that electrons and holes have the same relaxation time. At 600 and 900 K they hold only for a perfect crystal, since a real one's defects can outnumber so few carriers. At 300 K so few carriers cross the gap that they aren't given."]}, "run_times": {"this_property": ["r²SCAN single point (20 atoms, 24 k-points): 11 s on 4 vCPUs (AMD EPYC).", "r²SCAN single point (20 atoms, 90 k-points): 13 s on 16 vCPUs (AMD EPYC).", "r²SCAN single point with band energies, 2 runs (20 atoms, 24 k-points): 6 s (bands at 17 k-points) and 9 s (bands at 57 k-points) on 16 vCPUs (AMD EPYC).", "r²SCAN single point with band energies, 2 runs (20 atoms, 24 k-points, bands at 11 k-points): 12 to 13 s each on 4 vCPUs (AMD EPYC).", "r²SCAN+SOC single point with band energies, 7 runs (20 atoms, 24 k-points): from 16 s (bands at 6 k-points) to 70 s (bands at 50 k-points) on 16 vCPUs (AMD EPYC), summing to 4.7 min.", "Gaussian-process model of a hybrid's correction to the bands, 3 runs: 1 to 2 s each on 4 vCPUs (AMD EPYC), summing to 4 s.", "HSE06+SOC single point with band energies, 5 runs (20 atoms, 15 k-points, bands at 6 k-points, light settings): 90 s to 1.8 min each on 32 vCPUs (AMD EPYC), summing to 8.1 min.", "r²SCAN+SOC single point with band energies, 5 runs (20 atoms, 24 k-points): from 63 s (bands at 68 k-points) to 3.2 min (bands at 69 k-points) on 16 vCPUs (Intel Xeon), summing to 11 min.", "BoltzTraP2, band interpolation and Boltzmann transport, 3 runs (20 atoms, 14 bands): from 10 s (461 irreducible k-points) to 13 s (545 irreducible k-points) on 4 vCPUs (AMD EPYC), summing to 34 s.", "BoltzTraP2, band interpolation and search for valleys (20 atoms, 14 bands, 209 irreducible k-points): 3 s on 4 vCPUs (AMD EPYC).", "Together these used 8.7 vCPU-hours."]}}